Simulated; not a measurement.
{"formula": "Ni2Sc2O7", "space_group": "Fd-3m", "property": "point defect", "of": {"defect": "interstitial H"}, "method": {"name": "DD-RSH-CAM supercell at one k-point, with the atoms held where r²SCAN left them after a search in PBEsol, and corrected for its size", "program": "VASP 6.6.1, with our DFT code for the band gap and the permittivities, and pydefect 0.10.1 for the correction", "known_error": "Hydrogen's levels were 0.13 eV from measured ones on average in eight semiconductors."}, "notes": ["Charges from +1 to −1 were calculated, in a supercell of 88 atoms whose images lie 9.4 Å apart. There, at one mean-value k-point, away from Γ, VASP relaxed twelve defect structures with PBEsol, and then, with r²SCAN, the best at each charge that the defect held. A relaxation stops, often at its first step in the second functional, once it is predicted to gain under 4 meV more in the first or 8 meV in the second, and that gain is counted. One that runs out of steps may have up to 50 meV left. The size correction (after Kumagai and Oba) uses a static permittivity of 22."], "caution": "Some of these results are doubtful; see the notes after them.", "structure": {"origin_choice": 2, "cell": {"a": 9.449}, "sites": [["Ni", "16c", 0, 0, 0], ["Sc", "16d", 0.5, 0.5, 0.5], ["O", "8b", 0.375, 0.375, 0.375], ["O", "48f", 0.335, 0.125, 0.125]], "relaxed_in": "r²SCAN", "starting_structure": "a guess, made by putting other elements into another crystal's structure, and relaxing or resizing it with learned potentials"}, "values": {"host_band_gap_eV": 2.36, "stable_charges": null, "transition_levels": null}, "ground_state": {"method": "r²SCAN", "program": "our DFT code", "energy_above_hull_meV_per_atom": 0, "magnetic_order": "none"}, "notes_on_the_results": {"notes": ["VASP then ran DD-RSH-CAM on two of the defect's structures and on the perfect cell, with the atoms held. Those are the states that were stable in r²SCAN or might become so, and the hybrid hasn't tested any other charge. The valence-band top is the perfect cell's highest level, moved by r²SCAN's step from its k-point to the true top, and the gap of 2.4 eV is DD-RSH-CAM's by our DFT code. DD-RSH-CAM's share of exact exchange falls from 100% at short range to 9% at long range, which is the inverse of the crystal's electronic permittivity, and is half way between at 0.3 Å. Where a band edge is made of d levels whose shell isn't full, DD-RSH-CAM's gap can be far too wide: by 1 to 3 eV in the monoxides from MnO to NiO (Liu et al., 2020, J. Phys.: Condens. Matter 32, 015502). In our tests it is 0.7 eV too wide in TiO₂, whose shell is empty, and in LiCoO₂, whose cobalt has no moment, it is 6.5 eV where HSE06 gives 4.2.", "The defect seems to be neutral at every Fermi level, with no level found in the gap. No positive state was found to be stable in the gap. No negative state was found to be stable in the gap.", "Counting from the valence-band top, the study from r²SCAN's energies, in HSE06's gap of 2.0 eV, has (+1/0) shallow, about 0.032 eV from the conduction-band bottom by a hydrogen-like model.", "At a charge of 0, with one unpaired electron, it has 1 O at 1.00 Å.", "At a charge of 0, DD-RSH-CAM leaves a force of 1.4 eV/Å, net of any in the perfect cell, on an atom, so that state might gain up to some tenths of an eV by relaxing.", "At a charge of 0 the host's own atoms have taken moments in the hybrid, which the runs without spin lack. That can make it far too stable, so these levels and energies can't be trusted.", "In our runs such a defect very seldom keeps an odd electron at every Fermi level, so another stable charge and its level may well have been missed. Only its likeliest places were calculated, so a lower one may have been missed. Only the nearest neighbours are listed, so longer bonds may be left out. The host's Ni may turn high-spin beside a defect, which wasn't sought, so lower states may have been missed.", "The remaining notes are on the crystal's structure and ground state.", "At its size, the gap in r²SCAN is typically 20 to 40% too narrow, by our tests, and can be under half the real one."]}, "run_times": {"this_property": ["Our DFT code, r²SCAN DFPT permittivity and Born charges with their ground state (22 atoms, 5×5×5 k-mesh, further k-points of its own for the field's response): 26 s on 16 vCPUs (AMD EPYC).", "Our DFT code, RPA@r²SCAN dielectric matrix at one q-point with its ground state (22 atoms, 4 k-points, 880 empty bands, 150 eV screening cutoff): 15 s on 16 vCPUs (AMD EPYC).", "Our DFT code, DD-RSH-CAM single point (22 atoms, 4×4×4 k-mesh): 27 s on 16 vCPUs (AMD EPYC).", "Our DFT code, r²SCAN single point (22 atoms, 4×4×4 k-mesh): 8 s on 4 vCPUs (Intel Xeon).", "Our DFT code, HSE06 single point (22 atoms, 4×4×4 k-mesh): 49 s on 16 vCPUs (Intel Xeon).", "Our DFT code, r²SCAN single point with band energies (22 atoms, 5×5×5 k-mesh, bands at 4 k-points): 10 s on 4 vCPUs (Intel Xeon).", "Our DFT code, r²SCAN DFPT Γ-point phonons, permittivity and Born charges with their ground state (22 atoms, 5×5×5 k-mesh, further k-points of its own for the field's response): 97 s on 16 vCPUs (Intel Xeon).", "pydefect, finite-size charge corrections, 13 runs: 2 to 3 s each on 4 vCPUs, summing to 27 s.", "Its runs, timed or not, include those on the perfect crystal, and the semilocal search for the defect's structures."]}}